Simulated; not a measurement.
{"formula": "Fe2O3", "space_group": "R-3c", "property": "relaxed structure and ground state", "method": {"name": "RPBE", "program": "dft", "in_general": "The crystal is relaxed with density functional theory in a plane-wave PAW code, using RPBE, a GGA functional, with spin. DFT starts from a learned potential's guess (PET-MAD or PET-OMat) where that lies near the starting structure, and from the starting structure too where the guess goes far. A few collinear magnetic orders are tried wherever a moment survives, and the relaxation keeps the starting symmetry unless such an order lowers it. All this is at 0 K, for perfectly ordered crystals, without zero-point energy, spin–orbit coupling, a Hubbard U or long-range dispersion forces."}, "values": {"volume_Å3_per_atom": 10.41, "density_g_per_cm3": 5.1, "formation_energy_eV_per_atom": -1.162, "band_gap_eV": 0.73, "least_direct_gap_eV": 0.75, "magnetic_order": "antiferromagnetic", "net_spin_moment_μB_per_formula_unit": 0.0, "largest_atomic_spin_moment_μB": 3.43}, "structure": {"cell": {"a": 5.067, "c": 14.039}, "sites": [["Fe", "12c", 0, 0, 0.1434], ["O", "18e", 0.3101, 0, 0.25]], "relaxed_in": "RPBE", "starting_structure": "a measured one from the Crystallography Open Database", "before_relaxation": {"space_group": "R-3c", "cell": {"a": 5.036, "c": 13.747}, "sites": [["Fe", "12c", 0, 0, 0.1448], ["O", "18e", 0.3061, 0, 0.25]]}}, "measured": ["Measured at an unlisted temperature: a = 5.036 Å and c = 13.747 Å (Maslen et al., Acta Crystallographica B, 1994; COD 2101167). The relaxed volume is 3.4% larger. In the measured cell, the relaxed fractional coordinates put every atom within 0.02 Å of its measured place."], "notes_on_the_results": {"notes": ["Relaxed Fe₂O₃: space group R-3c, 10 atoms in the primitive cell, 10.41 Å³ per atom, 5.10 g/cm³", "Neighbours: Fe has 6 O (3 at 1.94 and 3 at 2.17 Å) [FeO₆ octahedron, uneven bonds, angles 78 to 103°]. O has 4 Fe (2 at 1.94 and 2 at 2.17 Å). The shortest Fe–Fe distance is 2.99 Å.", "Formation energy: −1.162 eV per atom, from ferromagnetic bcc Fe (space group Im-3m) and O₂ molecules.", "Magnetism: antiferromagnetic, with no net moment. Spins are opposed in 1/4 of the Fe–Fe pairs at 3.00 Å and in all at 3.38 Å. The moments within atomic spheres, whose radii are about 0.4 of each atom's shortest bond and so grow with it, are Fe ±3.43 μB.", "This is the lowest state found from 24 collinear starts. On one structure close to the final one, rougher runs with fewer k-points give the states these energies in meV per Fe, by the share of Fe–Fe pairs that are opposed: this order (1/4 at 3.00 Å and all at 3.75 Å), −530; 3/8 at 3.00 Å and half at 3.75 Å, −419; all at 3.00 Å and none at 3.75 Å, −329; 3/4 at 3.00 Å and all at 3.75 Å, −303; parallel, 0. With each relaxed and with the full k-points, this state lies 441 meV per Fe below parallel spins. The list leaves out further states, from −159 up. In the list, the state at 0 is a metal.", "Band gap (RPBE): 0.73 eV, indirect, from a point near k = (0.15, 0.44, 0.11) to a point near k = (0.03, 0.52, 0.06). At their nearest, the two edges' k-points lie 0.16 Å⁻¹ apart. The least direct gap is 0.75 eV, at a point near k = (0.12, 0.46, 0.14). Here k is in the reciprocal axes of the conventional cell."]}, "run_times": {"this_calculation": ["RPBE single point, 28 runs: from 3 s (10 atoms, 6×6×6 k-mesh, light settings) to 42 s (20 atoms, 108 k-points, spin-polarised, light settings) on 4 vCPUs (Intel Xeon), summing to 5.7 min.", "RPBE relaxation, 4 runs (spin-polarised): from 9 s (10 atoms, 6×6×6 k-mesh, 8 steps) to 42 s (10 atoms, 432 k-points, 17 steps) on 16 vCPUs, summing to 85 s.", "RPBE single point (10 atoms, 6×6×6 k-mesh, spin-polarised, light settings): 1.7 min on 4 vCPUs (Intel Xeon).", "RPBE single point with band energies, 2 runs (10 atoms, 432 k-points, spin-polarised): 7 s (bands at 105 k-points) and 9 s (bands at 249 k-points) on 16 vCPUs (Intel Xeon).", "RPBE single point with band energies (10 atoms, 432 k-points, bands at 60 k-points, spin-polarised): 24 s on 4 vCPUs (Intel Xeon).", "Together these used 58 vCPU-minutes."]}}